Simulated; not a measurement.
{"title": "A matched pair for the selective deposition of Ru: Ru(tmm)(CO)₃, with EtOH as the inhibitor, on oxidised Co and on SiO₂", "precursor": "Ru(tmm)(CO)₃ [tricarbonyl(trimethylenemethane)ruthenium]", "inhibitor": "EtOH [ethanol]", "co-reactant": "H₂ [hydrogen]", "series": ["Selective deposition: Ru(tmm)(CO)₃ [tricarbonyl(trimethylenemethane)ruthenium], after EtOH [ethanol], on two surfaces. The first is each member in turn, and the second is amorphous SiO₂ with 4.1 OH per nm²", "Selective deposition: Ru(tmm)(CO)₃ [tricarbonyl(trimethylenemethane)ruthenium], after each inhibitor, on two surfaces. The first is wurtzite CoO(0001) with 5.7 bridging OH per nm² (a model of cobalt's native oxide), and the second is amorphous SiO₂ with 4.1 OH per nm²"], "method": "Plane-wave PAW DFT, on periodic slabs. Learned potentials quenched any glass and proposed the poses and paths, and r²SCAN+rVV10 refined the lowest, so it gives the structures, bond lengths and charges. The other functionals' energies are single points on those structures, with hybrids only where the slab has a gap. A lower pose or path may exist, and only a few sorts of first reaction were searched. On a layer those were up to three sorts at what is left of the surface, and one attack on the inhibitor.", "known_errors": "Such calculations failed our test of whether they predict a measured selectivity. A kinetic rule, which we fixed beforehand, turned their energies into a call of growth on one surface, on the other, or with no selectivity. It was right for 22 of 50 published cases (44%), where always saying “no selectivity” is right for 25. Of the 25 selective cases it got 6 and had 3 backwards, and it called 9 of the other 25 selective. Where all the functionals agreed it was right for 19 of 38. On 24 further cases it got 11, as does that same guess. This tests the slabs, the energies and that rule together, and says nothing of any one energy's accuracy. The simpler comparisons of rates that are given here weren't tested themselves, and neither they nor the methods' agreement should be read as a forecast of whether or where a film grows. Each surface is one small, ideal patch, which is taken to stay as it is. A rate is that of the most reactive site that was found, however scarce, so a face with few such sites can seem as reactive as one with many. Steps, grain boundaries, dirt, later reactions, the precursor's decomposition in the gas and the growth of nuclei are left out, so a ratio of first steps' rates isn't a film's selectivity. This method's transition states missed our check against measurements: r²SCAN+rVV10 put 18 of 19, mostly of small molecules on silicon and metals, lower against the gas than experiments do, and was off by 0.38 eV on average (76% of their mean size, or 3.7 decades in a rate at 250 °C), and rev-vdW-DF2 by 0.30 eV (59%). A second check judged r²SCAN+rVV10's mean errors by pass marks that we fixed beforehand. Its measurements are mostly of small molecules, and its desorptions mostly of weakly bound ones, near 200 K. The 55 free-energy barriers to desorption from metals were 22% off, mostly too high, which passes, but is no better than guessing one value for all (rev-vdW-DF2 was 30% off, mostly too low, and misses). Without Au and Ag r²SCAN+rVV10's error is 32%, which would miss. The 31 on bare oxides and graphite were 18% off, which passes (rev-vdW-DF2 was 29% off, and misses). The 20 prefactors of desorption were 1.5 decades off, mostly too high, which only just passes, but is no better than guessing one value for all. The 16 free-energy barriers to a first reaction on metals were 26% off, mostly too low, which misses (rev-vdW-DF2 was 26% off, mostly too low, and misses). The 14 free-energy barriers to a layer's decomposition on metals were 51% off, mostly too high, which misses, and is no better than guessing one value for all (rev-vdW-DF2 was 50% off, and misses). The worst was four times too high, in a perfect layer that left its fragments no free site, and 3 more layers gave no value. The 10 chances that a precursor reacts at a collision were 4.2 decades off, too high in 8, which misses, and is no better than guessing one value for all (rev-vdW-DF2 was 4.0 decades off, too high in 8, and misses). About half of those references are our estimates from the dose that saturates a face, whereas the calculation is for its best site. The 12 chances that H₂ or CH₄ reacts at a collision with a metal were 1.6 decades off, too high in 12, which passes (rev-vdW-DF2 was 1.0 decades off, too high in 10, and passes). The 43 full layers' densities were 27% off, which misses. On metals the outcome was right for 42 of 43 molecules that react on heating, and 18 of 27 that leave whole, which misses. Another 5 of its slowest cases hadn't ended. No rate was checked for a precursor of Mo, Ru or Hf, on a native oxide, or for any precursor on a layer. On the cobalt oxide, rev-vdW-DF2 and optB88-vdW nearly close the slab's gap (to 0.1 and 0.2 eV, against 0.9 in r²SCAN+rVV10 and 2.6 in HSE06-D3(BJ)), so their values there deserve less trust. For two layers' loss by heat they put the products 0.4 to 1.1 eV (18 to 36%) below r²SCAN+rVV10's, where HSE06-D3(BJ) put them 0.3 eV above. The SiO₂ slab isn't in its lowest form. The values here count from the slab as it was prepared, unless they say otherwise.", "definitions": "Energies are electronic ones, in eV, with no zero-point term. A binding energy, a top and a reaction energy count from the surface and the molecule apart, and are negative where they lie lower. A reaction's top is its highest saddle, or what stands in for one, and its products may lie higher still. Its barrier is that top above the whole molecule's bound state, as it's given. No barrier was searched between that state and the gas or a path's start, so the desorption barrier is taken as the binding's size. A reaction's values are those of the site where its path was followed, and its product may lie lower at another. A table of the fastest reaction's rates takes each method's own fastest at each temperature. But on a layer each reaction's way in from the gas was followed too, and gives the top where it's the harder step. A layer's loss counts from the intact layer, with any co-reactant apart. It's that of one of the better-held molecules, so a weaker one may go sooner, and the last ones later. A method that has no value for it is given r²SCAN+rVV10's in the fates. Those and the uptakes are a freshly dosed layer's, before any co-reactant. A star marks what is bound to the surface, and ·H a molecule or ligand that has taken up a hydrogen.", "rates": {"about": "Rates are by transition-state theory, from each named method's energies on r²SCAN+rVV10's structures, with a value for each temperature. The spread is the range of the methods' logarithms. rev-vdW-DF2 and optB88-vdW are close kin, so their agreement shows little. Gases are ideal, with their translation, rigid rotation, symmetry number and spin. Calculated vibrations are r²SCAN+rVV10's harmonic ones, of the whole molecule and of the surface's light atoms that it engages. A small imaginary one counts as real, and any under 50 cm⁻¹ is raised to that. Vibrations from the clean face are r²SCAN+rVV10's harmonic ones for the same sort of state without the inhibitor, so they leave out any entropy that crowding takes. Estimated vibrations come from a rule of ours, which turns a gas's rigid motions into soft vibrations and is fitted to calculated ones, so their prefactors are only typical ones. On 919 calculated states, most of them outside that fit, it misses the free energy's thermal part by 12% on average (about 13-fold in a rate at 280 °C), and by far more with bulky ligands, so it's shifted to match a like calculated state where there is one. For a bulky precursor that is bonded or reacting on an insulator's layer, that shift instead comes from fits of ours to how tightly its structure is held, made on about 4,000 calculated states. With each face left out in turn, they miss those states' thermal part by 5% on average (about threefold in a rate at 250 °C). They're less sure in the most crowded states, and at a top that is no saddle. Every site is taken to cover 0.2 nm², to match the calculated one, to ignore its neighbours and to trap each molecule that strikes it while it's empty. Desorption follows from that by detailed balance. “At once” marks a constant over kT/h, about 10¹³ s⁻¹, where this theory fails and no spread is given. A reaction's rate is how fast an unreacted site is converted for good, if that were its only reaction. A product can fall back until its by-product leaves, or until a further step uses it up, which is assumed to take a second. Only the time that a site spends unreacted is counted, so a rate can exceed that step's. A reaction with no barrier, whose product lies below the bound molecule, is taken straight from the gas, with no wait as that molecule, so its rate is an upper limit. A layer's group that leaves as a molecule counts as lost only once it's in the gas. The rate includes the wait for a molecule, so it can't exceed the collisions, and methods that all reach that limit may still differ on the barrier. Tunnelling, other conformers and a weakly bound molecule's free gliding are left out, so the spread isn't the whole error. These are single steps on an ideal face, and not rates of growth.", "celsius": [150, 250, 350], "pressures_Pa": {"precursor": 10, "inhibitor": 100, "co-reactant": 100}}, "surfaces": {"oxidised Co": {"is": "wurtzite CoO(0001) with 5.7 bridging OH per nm² (a model of cobalt's native oxide)", "note": "A real native oxide is disordered, has the metal beneath it, and is closer to Co(OH)₂ and rock-salt CoO, whose Co has six bonds. Wurtzite stands in for those because a rock-salt slab had several orbital states within about 0.1 eV, between which repeated runs differed. No Hubbard U is applied to Co.", "slab's_band_edges_from_the_vacuum_eV": {"r²SCAN+rVV10": {"highest_filled": -4.19, "lowest_empty": -3.25}, "HSE06-D3(BJ)": {"highest_filled": -5.26, "lowest_empty": -2.65}}}, "SiO₂": {"is": "amorphous SiO₂ with 4.1 OH per nm²", "note": "This is one patch of 1.5 nm² of one glass, whose sites differ from each other and from other patches'. It has strained small rings, and hollows about 5 Å deep.", "its_form_here": "These are the values of another form of the surface, 0.02 eV below the prepared one in r²SCAN+rVV10, to which it relaxed once a molecule was taken off.", "slab's_band_edges_from_the_vacuum_eV": {"r²SCAN+rVV10": {"highest_filled": -7.92, "lowest_empty": -1.73}, "HSE06-D3(BJ)": {"highest_filled": -8.86, "lowest_empty": -1.55}}}}, "precursor_on_the_clean_surfaces": {"oxidised Co": {"cell": "1.40 nm², 120 atoms before the gas, 1×1 k-points and 540 eV", "whole_molecule": {"held_by": "no bond or hydrogen bond, going by distances", "shortest_distances_Å": {"its H to the face's Co": 2.53}, "bader_charge_of_the_bound_molecule_e": -0.04, "binding_energy_eV": {"r²SCAN+rVV10": -0.68, "rev-vdW-DF2": -0.44, "optB88-vdW": -0.66, "HSE06-D3(BJ)": -0.67, "spread": "0.24 eV (35%)"}, "vibrations": "calculated", "desorption": {"log10_prefactor_per_second_at_250_C": 17.1, "log10_rate_constant_per_second": {"r²SCAN+rVV10": [10.3, 11.6, 12.4], "rev-vdW-DF2": ["at once", "at once", "at once"], "optB88-vdW": [10.5, 11.7, 12.6], "HSE06-D3(BJ)": [10.3, 11.6, 12.5]}}}, "fastest_reaction_by_r²SCAN+rVV10_at_250_C": {"equation": "Ru(tmm)(CO)₃ → C₇H₅O₃Ru* + H*, by C–H scission, and then H₂O leaves to the gas, taking the face's OH with it", "sort": "scission of one of its C–H bonds", "lengths_at_its_top_Å": {"C–H, parting": 1.42, "H–O, forming": 1.23, "C–Co, forming": 2.12}, "desorption_barrier_of_the_by_product_eV": {"r²SCAN+rVV10": 1.34, "rev-vdW-DF2": 1.1, "optB88-vdW": 1.15, "HSE06-D3(BJ)": 1.38, "spread": "0.28 eV (21%)"}, "vibrations": "calculated and estimated", "log10_prefactor_per_second_at_250_C": 12.5}, "other_reactions": [{"equation": "O–H* + Ru(tmm)(CO)₃ → O–Ru(CO)₃(tmm·H)*"}, {"equation": "Ru(tmm)(CO)₃ → Ru(tmm)(CO)₂* + CO"}]}, "SiO₂": {"whole_molecule": {"held_by": "1 hydrogen bond between its O and the face's H", "shortest_distances_Å": {"its O to the face's H": 2.04}, "bader_charge_of_the_bound_molecule_e": 0.04, "binding_energy_eV": {"r²SCAN+rVV10": -0.86, "rev-vdW-DF2": -0.73, "optB88-vdW": -1.06, "HSE06-D3(BJ)": -0.93, "ωB97M-V": -0.89, "spread": "0.33 eV (38%)"}, "vibrations": "calculated", "desorption": {"log10_prefactor_per_second_at_250_C": 17.6, "log10_rate_constant_per_second": {"r²SCAN+rVV10": [8.8, 10.5, 11.6], "rev-vdW-DF2": [10.3, 11.7, 12.7], "optB88-vdW": [6.3, 8.5, 9.9], "HSE06-D3(BJ)": [7.9, 9.8, 11.0], "ωB97M-V": [8.4, 10.2, 11.4], "spread": [4.0, 3.2, 2.8]}}}, "fastest_reaction_by_r²SCAN+rVV10_at_250_C": {"equation": "O–H* + Ru(tmm)(CO)₃ → O–Ru(CO)₃(tmm·H)*", "doubts": ["Some of these results are doubtful; see the notes after them."], "sort": "addition of the face's O–H to its tmm ligand and its Ru", "lengths_at_its_top_Å": {"O–H, parting": 1.51, "H–C, forming": 1.3, "Ru–O, forming": 3.41}, "bader_charge_of_the_gas's_atoms_at_its_end_e": 0.73, "vibrations": "calculated", "log10_prefactor_per_second_at_250_C": 12.0, "notes_on_the_results": {"doubts": ["By r²SCAN+rVV10 at 250 °C its product mostly falls back, so its rate rests on the assumed further step, and would be higher if that is quicker.", "Its reaction energy is that of a lower form of the product, to which no way was calculated."]}}, "other_reactions": [{"equation": "Ru(tmm)(CO)₃ → Ru(tmm)(CO)₂* + CO", "doubts": ["Some of these results are doubtful; see the notes after them."], "notes_on_the_results": {"doubts": ["Its saddle is very loose, or another motion's."]}}]}}, "inhibitor_on_the_clean_surfaces": {"oxidised Co": {"cell": "1.40 nm², 120 atoms before the gas, 1×1 k-points and 540 eV", "doubts": ["Some of these results are doubtful; see the notes after them."], "whole_molecule": {"held_by": "1 bond between its O and the face's Co and 1 hydrogen bond between its H and the face's O", "shortest_distances_Å": {"its O to the face's Co": 1.99, "its H to the face's O": 1.47}, "its_most_stretched_bond": "O–H, by 8%", "bader_charge_of_the_bound_molecule_e": 0.01, "binding_energy_eV": {"r²SCAN+rVV10": -1.16, "rev-vdW-DF2": -1.08, "optB88-vdW": -1.18, "HSE06-D3(BJ)": -1.13, "spread": "0.10 eV (9%)"}, "vibrations": "calculated", "desorption": {"log10_prefactor_per_second_at_250_C": 16.7, "log10_rate_constant_per_second": {"r²SCAN+rVV10": [3.6, 6.1, 7.8], "rev-vdW-DF2": [4.5, 6.9, 8.4], "optB88-vdW": [3.4, 5.9, 7.7], "HSE06-D3(BJ)": [4.0, 6.4, 8.1], "spread": [1.1, 1.0, 0.7]}}}, "fastest_reaction_by_r²SCAN+rVV10_at_250_C": {"equation": "OH* + EtOH → OEt* + H₂O (one of its paths)", "doubts": ["Its rate, and any one energy for its whole equation, let the by-product leave as the product takes its settled form, which has more bonds to the face. No barrier to that was searched for, so the rate is an upper limit.", "Some of these results are doubtful; see the notes after them."], "sort": "condensation of its O–H with the face's O–H group", "vibrations": "calculated", "notes_on_the_results": {"doubts": ["No barrier was found on the path to its product, so its rate is an upper limit."]}}, "other_reactions": [{"equation": "EtOH → OEt* + H*, by O–H scission", "notes_on_the_results": {"doubts": ["No barrier was found.", "At 250 °C its product mostly falls back."]}}, {"equation": "OH* + EtOH → OEt* + H₂O (one of its paths)", "doubts": ["Some of these results are doubtful; see the notes after them."], "notes_on_the_results": {"doubts": ["It rises to its products, with no saddle.", "Another proposed path, which might be lower, came to nothing in DFT."]}}], "notes_on_the_results": {"doubts": ["The face has rearranged under the bound molecule, in that 1 of its Co–O bonds parted. The binding includes that, and no barrier to it was searched for."]}}, "SiO₂": {"whole_molecule": {"held_by": "1 hydrogen bond between its O and the face's H and 1 hydrogen bond between its H and the face's O", "shortest_distances_Å": {"its O to the face's H": 1.59, "its H to the face's O": 1.91}, "bader_charge_of_the_bound_molecule_e": 0.04, "binding_energy_eV": {"r²SCAN+rVV10": -1.0, "rev-vdW-DF2": -0.98, "HSE06-D3(BJ)": -1.01, "ωB97M-V": -0.96}, "vibrations": "calculated", "desorption": {"log10_prefactor_per_second_at_250_C": 17.0, "log10_rate_constant_per_second": {"r²SCAN+rVV10": [6.3, 8.3, 9.7], "rev-vdW-DF2": [6.5, 8.5, 9.9], "optB88-vdW": [5.0, 7.3, 8.8], "HSE06-D3(BJ)": [6.1, 8.2, 9.6], "ωB97M-V": [6.7, 8.7, 10.0], "spread": [1.7, 1.4, 1.2]}}}, "fastest_reaction_by_r²SCAN+rVV10_at_250_C": {"equation": "OH* + EtOH → OEt* + H₂O", "doubts": ["Some of these results are doubtful; see the notes after them."], "sort": "condensation of its O–H with the face's O–H group", "lengths_at_its_top_Å": {"O–H, parting": 1.16, "Si–O, forming": 1.79, "H–O, forming": 1.18}, "desorption_barrier_of_the_by_product_eV": "The products lie under 0.1 eV higher apart than where the path ended, which may be a strained state.", "vibrations": "calculated", "log10_prefactor_per_second_at_250_C": 11.5, "notes_on_the_results": {"doubts": ["A stretch of its way has no located saddle, and a higher one may lie there.", "One of its bonds parts where no saddle was located, so its saddle is that of another stage."]}}, "other_reactions": [{"equation": "EtOH → OEt* + H*, by O–H scission, opening one of the face's Si–O bonds", "notes_on_the_results": {"doubts": ["At 250 °C its product mostly falls back.", "A path with a saddle 0.37 eV lower was passed over, for its poorer product or its other stages."]}}]}}, "inhibitor_layers": {"oxidised Co": {"form": "a layer of C₂H₅O from EtOH, held by O–Co bonds, in place of some of the face's OH (EtOH + OH* → C₂H₅O* + H₂O)", "molecules_in_the_cell": 8, "molecules_per_nm2": 5.7, "height_Å": 2.9, "bonds_to_the_face": {"O–Co": {"for_each_molecule": 2.2, "mean_Å": 2.09}}, "share_of_the_face_hidden_from_above": 0.92, "widest_opening_from_above_Å": 1.2, "widest_opening_with_one_missing_Å": 1.7, "energy_of_adding_the_first_eV": {"r²SCAN+rVV10": -0.13, "rev-vdW-DF2": -0.11, "optB88-vdW": -0.17, "HSE06-D3(BJ)": -0.12, "spread": "0.06 eV (46%)"}, "loss_by_heat": {"equation": "C₂H₅O* → C₂H₄O + H*", "doubts": ["Some of these results are doubtful; see the notes after them."], "reaction_energy_with_the_by_product_in_the_gas_eV": {"r²SCAN+rVV10": 2.26, "rev-vdW-DF2": 1.78, "optB88-vdW": 1.92, "HSE06-D3(BJ)": 2.3, "spread": "0.52 eV (23%)"}, "vibrations": "calculated and estimated", "log10_rate_per_molecule_per_second": {"r²SCAN+rVV10": [-5.4, -0.9, 1.8], "rev-vdW-DF2": [-3.1, -0.1, 2.0], "optB88-vdW": [-2.3, 0.6, 2.6], "HSE06-D3(BJ)": [-5.9, -1.3, 1.6], "spread": [3.6, 1.9, 1.0]}, "notes_on_the_results": {"doubts": ["Its top has no imaginary vibration among the atoms that were moved, so it's very flat, or needs more of the face to move.", "The layer is crowded, in that its weakest molecule gains up to 0.3 eV less than a lone one in r²SCAN+rVV10. Any one molecule's loss can relieve that, so a fast loss may only thin the layer."]}}}, "SiO₂": {"form": "a layer of C₂H₅O from EtOH, held by O–Si bonds, in place of some of the face's OH (EtOH + OH* → C₂H₅O* + H₂O)", "molecules_in_the_cell": 5, "molecules_per_nm2": 3.4, "height_Å": 2.1, "bonds_to_the_face": {"O–Si": {"for_each_molecule": 1.0, "mean_Å": 1.61}}, "hydrogen_bonds": {"the face's O–H to its O": {"for_each_molecule": 0.2, "mean_Å": 2.04}}, "share_of_the_face_hidden_from_above": 0.62, "widest_opening_from_above_Å": 4.2, "widest_opening_with_one_missing_Å": 4.8, "face's_protons_left_in_the_cell": {"O–H": 1}, "energy_of_adding_the_first_eV": {"r²SCAN+rVV10": -0.2, "rev-vdW-DF2": -0.21, "optB88-vdW": -0.29, "HSE06-D3(BJ)": -0.23, "ωB97M-V": -0.24, "spread": "0.09 eV (45%)"}, "loss_by_heat": {"equation": "C₂H₅O* + H* → EtOH", "doubts": ["Some of these results are doubtful; see the notes after them."], "reaction_energy_with_the_by_product_in_the_gas_eV": {"r²SCAN+rVV10": 2.22, "rev-vdW-DF2": 2.04, "optB88-vdW": 2.22, "HSE06-D3(BJ)": 2.13, "ωB97M-V": 2.23, "spread": "0.19 eV (9%)"}, "vibrations": "calculated", "log10_rate_per_molecule_per_second": {"r²SCAN+rVV10": [-8.2, -3.4, -0.4], "rev-vdW-DF2": [-6.0, -1.8, 0.8], "optB88-vdW": [-8.2, -3.4, -0.2], "HSE06-D3(BJ)": [-7.1, -2.7, 0.0], "ωB97M-V": [-8.3, -3.6, -0.7], "spread": [2.3, 1.8, 1.5]}, "notes_on_the_results": {"doubts": ["Another proposed path, which might be lower, came to nothing in DFT.", "The step C₂H₅O* + H* → EtOH uses up a cell's 1 remaining acidic H, so by itself it can take at most 1 of its 5 molecules, and only thins the layer."]}}, "loss_by_H₂": {"equation": "C₂H₅O* + H₂ → EtOH + H*", "doubts": ["Some of these results are doubtful; see the notes after them."], "reaction_energy_with_the_by_product_in_the_gas_eV": {"r²SCAN+rVV10": 1.33, "rev-vdW-DF2": 1.22, "optB88-vdW": 1.37, "HSE06-D3(BJ)": 1.21, "ωB97M-V": 1.31, "spread": "0.16 eV (12%)"}, "vibrations": "calculated", "log10_rate_per_molecule_per_second": {"r²SCAN+rVV10": [-22.4, -17.4, -14.0], "rev-vdW-DF2": [-21.8, -16.9, -13.6], "optB88-vdW": [-22.5, -17.4, -14.0], "HSE06-D3(BJ)": [-22.2, -17.2, -13.8], "ωB97M-V": [-23.6, -18.4, -14.8], "spread": [1.8, 1.5, 1.2]}, "notes_on_the_results": {"doubts": ["One of its bonds parts where no saddle was located, so its saddle is that of another stage."]}}, "notes_on_the_results": {"doubts": ["By r²SCAN+rVV10 this form wouldn't be taken up in 100 s at 100 Pa and then stay for a second, between 100 and 300 °C, so the layer may not form."]}}}, "precursor_on_a_full_layer": {"oxidised Co": {"note": "These take the layer as given, though r²SCAN+rVV10 doesn't show it to stay at 350 °C.", "cell": "1.40 nm², with 168 atoms in the slab and its layer, 1×1 k-points and a cutoff of 540 eV", "not_searched": ["The layer leaves no site for addition of the face's O–H to its tmm ligand and its Ru."], "whole_molecule": {"held_by": "no bond or hydrogen bond, going by distances", "shortest_distances_Å": {"its C to an inhibitor's H": 2.75}, "height_of_its_Ru_above_the_undisturbed_layer's_highest_heavy_atom_Å": 3.0, "bader_charge_of_the_bound_molecule_e": -0.02, "binding_energy_eV": {"r²SCAN+rVV10": -0.38, "rev-vdW-DF2": -0.31, "optB88-vdW": -0.5, "HSE06-D3(BJ)": -0.37, "spread": "0.19 eV (50%)"}, "vibrations": "estimated", "desorption": {"log10_rate_constant_per_second": {"r²SCAN+rVV10": ["at once", "at once", "at once"], "rev-vdW-DF2": ["at once", "at once", "at once"], "optB88-vdW": ["at once", "at once", "at once"], "HSE06-D3(BJ)": ["at once", "at once", "at once"]}}}, "fastest_reaction_by_r²SCAN+rVV10_at_250_C": {"equation": "Ru(tmm)(CO)₃ → C₇H₅O₃Ru* + H*, by C–H scission", "doubts": ["Some of these results are doubtful; see the notes after them."], "sort": "scission of one of its C–H bonds", "lengths_at_its_top_Å": {"C–H, parting": 1.52, "H–O, forming": 1.17, "C–Co, forming": 2.15}, "vibrations": "estimated", "log10_prefactor_per_second_at_250_C": 11.8, "notes_on_the_results": {"doubts": ["By r²SCAN+rVV10 at 250 °C its product mostly falls back, so its rate rests on the assumed further step, and would be higher if that is quicker.", "Its saddle wasn't followed down to the reactants and the products.", "The search moved inhibitors by up to 2.3 Å across the face, and the energies include that. No barrier to those moves was calculated, so the layer may block more than this shows.", "Other bonds changed too, or an inhibitor was pushed up, and the energies include that."]}}}, "SiO₂": "It wasn't calculated, since this layer isn't shown to stay at any of these temperatures, by any of the methods."}, "precursor_on_a_layer_with_one_molecule_missing": {"oxidised Co": {"note": "These take the layer as given, though r²SCAN+rVV10 doesn't show it to stay at 350 °C.", "cell": "1.40 nm², with 162 atoms in the slab and its layer, 1×1 k-points and a cutoff of 540 eV", "whole_molecule": {"held_by": "no bond or hydrogen bond, going by distances", "shortest_distances_Å": {"its O to an inhibitor's H": 2.61}, "height_of_its_Ru_above_the_undisturbed_layer's_highest_heavy_atom_Å": 3.0, "bader_charge_of_the_bound_molecule_e": -0.02, "binding_energy_eV": {"r²SCAN+rVV10": -0.42, "rev-vdW-DF2": -0.29, "optB88-vdW": -0.49, "HSE06-D3(BJ)": -0.41, "spread": "0.20 eV (48%)"}, "vibrations": "estimated", "desorption": {"log10_rate_constant_per_second": {"r²SCAN+rVV10": ["at once", "at once", "at once"], "rev-vdW-DF2": ["at once", "at once", "at once"], "optB88-vdW": ["at once", "at once", "at once"], "HSE06-D3(BJ)": ["at once", "at once", "at once"]}}}, "other_reactions": [{"doubts": ["Its way in between the inhibitors wasn't followed all the way from the gas, and may have a higher point.", "Some of these results are doubtful; see the notes after them."], "r²SCAN+rVV10": {"reaction_energy_eV": 1.17}, "notes_on_the_results": {"doubts": ["Its top is a constrained structure, and no saddle.", "At 250 °C its product mostly falls back.", "Its top is a structure with its bonds held at the far end of the learned potential's path, which was still rising there.", "Its product has a RuC₇H₇O₄ with no bond to the face or the layer. Whether that would stay wasn't calculated.", "A bond is held shorter in its top than in its product, which may raise that top.", "The search drew one of the face's own O atoms 2.4 Å up in the products, and the energies include that. No barrier to that was calculated.", "Other bonds changed too, or an inhibitor was pushed up, and the energies include that."]}}]}, "SiO₂": "It wasn't calculated, since this layer isn't shown to stay at any of these temperatures, by any of the methods."}, "comparison": {"about": "These are calculated steps on ideal slabs, and no forecast of whether or where a film grows, even where the methods agree. A rule that we built on such steps called 22 of 50 published cases of selective deposition rightly (44%), where always saying “no selectivity” gets 25. What follows comes from the same states as the rates above. The precursor's uptake is how often an empty site gains it for at least a second. Where the bound molecule stays that long, every collision is assumed to count, less any that a calculated saddle before that state turns back. Otherwise it's the collisions times the chance of its likeliest reaction that leaves its central atom there. It has a range where a product can fall back or carry that atom off, or where the whole molecule, if it ignored its neighbours, would fill most sites but leaves within a second, as the further step that uses that state up takes a second or no time. Where r²SCAN+rVV10 has a by-product leave within that second, its calculated exit is the further step, and gives no range. By our own criterion the inhibitor stays where a lone molecule takes the layer's form within 100 s at 100 Pa, and then can't return to the gas within a second. A form that loses an H to a metal, or an acidic one to a bare metallic nitride's N or a metal's adsorbed O (whose hop to the metal is assumed), stays instead unless it's over 0.2 eV uphill in free energy, with that H adsorbed or gone as H₂ at 0.1 Pa, and always where we lack the H's energy. The layer is then taken to be complete, unless heat removes one of its molecules, or takes one over the top of a scission on a metal (other than a β hydrogen's), within a second, which may only thin it, and the precursor then has no rate. Nor has it where a form that wouldn't last crosses such a top, or loses one of two fragments other than H, sooner than it returns to the gas. Otherwise, where no form stays the surface is taken to be clean, though a few molecules may still break there, and where only another form does, whose layer wasn't calculated, the precursor has no rate. A layer is full by our own cut-off on what a further molecule gains, and a missing molecule's site is as it was before the inhibitor came. Further bonds, cross-links and reactions of a molecule's leftover ligands are left out, and only a few sorts of loss were searched. A form that has given off a by-product is assumed not to return, though on a hydroxylated oxide it might, by taking a neighbouring OH's proton.", "the_inhibitor's_fate": {"oxidised Co": {"r²SCAN+rVV10": ["stays", "stays", "thins or decomposes"], "rev-vdW-DF2": ["stays", "stays", "thins or decomposes"], "optB88-vdW": ["stays", "thins or decomposes", "thins or decomposes"], "HSE06-D3(BJ)": ["stays but may not fill its layer", "stays but may not fill its layer", "thins or decomposes"]}, "SiO₂": {"r²SCAN+rVV10": ["reacts too slowly to stay", "reacts too slowly to stay", "reacts too slowly to stay"], "rev-vdW-DF2": ["reacts too slowly to stay", "reacts too slowly to stay", "reacts too slowly to stay"], "optB88-vdW": ["reacts too slowly to stay", "reacts too slowly to stay", "reacts too slowly to stay"], "HSE06-D3(BJ)": ["reacts too slowly to stay", "reacts too slowly to stay", "reacts too slowly to stay"], "ωB97M-V": ["reacts too slowly to stay", "reacts too slowly to stay", "reacts too slowly to stay"]}}, "log10_of_the_precursor's_uptake_on_oxidised Co_over_that_on_SiO₂": {"without the inhibitor": {"r²SCAN+rVV10": ["-4.0 to -0.3", "-3.5 to 0.7", "-2.9 to 2.7"], "rev-vdW-DF2": ["-3.5 to -2.3", "-2.0 to -0.3", "-1.0 to 2.5"], "optB88-vdW": ["-6.5 to -3.0", "-4.4 to -0.6", "-3.0 to 1.7"], "HSE06-D3(BJ)": ["-7.6 to -2.9", "-5.3 to -0.7", "-3.7 to 1.7"], "spread": [4.1, 3.3, 2.7]}}, "at_250_C": {"the inhibitor": "By r²SCAN+rVV10, on oxidised Co the inhibitor stays, and on SiO₂ it reacts too slowly to stay. On oxidised Co heat removes a better-held molecule of the layer in very roughly 10^1 s (C₂H₅O* → C₂H₄O + H*, +2.3 eV), which may only thin it, as it's crowded. What that leaves can differ from the calculated gap. On oxidised Co no rate is given for the layer's loss by H₂. On SiO₂ the inhibitor would react in about 10^2.5 s, so a longer dose or a slightly lower barrier would leave some of it. By optB88-vdW, on oxidised Co it thins or decomposes.", "without the inhibitor": "By r²SCAN+rVV10, on oxidised Co the precursor is taken up by reacting (Ru(tmm)(CO)₃ → C₇H₅O₃Ru* + H*, by C–H scission, and then H₂O leaves to the gas, taking the face's OH with it), at about 10^-7 s⁻¹, or at about 10^-3 s⁻¹ if the product of another path (O–H* + Ru(tmm)(CO)₃ → O–Ru(CO)₃(tmm·H)*), which can fall back, is used up at once. On oxidised Co part of that reaction's way has no calculated top, so the rate may be too high. On oxidised Co that reaction may have an easier way than the one that is given, so the rate may be too low. On SiO₂ the precursor is taken up by reacting (O–H* + Ru(tmm)(CO)₃ → O–Ru(CO)₃(tmm·H)*), at about 10^-4 s⁻¹. Its calculated uptake is left undecided between the two by all 4 methods."}}, "run_times": {"about": "Measured hours of all the calculations that this pair draws on, most of which other records share. A card is a GPU.", "programs": ["dft", "dft", "PET-MAD-S 1.6.0", "PET-OMat-S 1.0.0", "simple-dftd3 1.7"], "r²SCAN+rVV10": {"core_hours": 2324.68, "card_hours": 3.22}, "rev-vdW-DF2": {"core_hours": 154.68}, "optB88-vdW": {"core_hours": 168.69}, "HSE06-D3(BJ)": {"core_hours": 684.49, "card_hours": 0.42}, "ωB97M-V": {"core_hours": 5.57, "card_hours": 0.31}, "searches, and other runs": {"core_hours": 639.58, "card_hours": 0.4}}}